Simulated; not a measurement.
{"formula": "Sc4Pt2AuZn", "space_group": "R-3m", "property": "Mössbauer parameters", "of": {"nucleus": "197Au"}, "method": {"name": "r²SCAN", "program": "dft", "known_error": "Those of linear gold(I) were 11 to 38% too small, and those of square-planar gold(III) up to 1.9 mm/s off, most of all where the measured one is near zero."}, "notes": ["Spin–orbit coupling is left out, which can move the gradients at and beside Pt and Au. In our tests it moved some heavy elements' by next to nothing, and Bi's in Bi₂Se₃ by over half.", "The line was fitted to shifts from −1.47 to +2.45 mm/s, so one outside that range may be further off."], "values": {"sites": {"Au": {"isomer_shift_mm_per_s": null, "quadrupole_splitting_mm_per_s": 0.15, "Vzz_1e21_V_per_m2": 1.41, "asymmetry": 0, "Vzz_axis": "along c (towards a neighbouring Sc)"}}}, "structure": {"cell": {"a": 4.679, "c": 23.156}, "sites": [["Sc", "6c", 0, 0, 0.1243], ["Sc", "6c", 0, 0, 0.3754], ["Pt", "6c", 0, 0, 0.2433], ["Au", "3a", 0, 0, 0], ["Zn", "3b", 0, 0, 0.5]], "relaxed_in": "r²SCAN", "starting_structure": "a calculated one from the Alexandria database"}, "ground_state": {"method": "r²SCAN", "program": "dft", "energy_above_hull_meV_per_atom": 12, "magnetic_order": "none"}, "notes_on_the_results": {"notes": ["The parameters are for atoms at rest. Velocities are for the γ ray of 77.3 keV. The splitting has the sign of eQVzz, for the ground level's tabulated quadrupole moment Q of +547 mb (Stone, IAEA, INDC(NDS)-0833, 2021).", "At Au the isomer shift comes out as +6.41 mm/s.", "By Löwdin's projections in the DFT code, Au's d orbitals hold 9.59 electrons, and dxy + dx²−y² − (dxz + dyz)/2 − dz² is −0.01, with z along the axis of Vzz. These counts move charge from anions to cations, so they compare only between sites with like neighbours, and to about 0.03 electron. A positive imbalance makes Vzz more positive, but uneven p orbitals, which aren't counted, often outweigh it.", "The isomer shift is against a source in Pt, from the density at the nucleus by a straight line that is fitted to the measured shifts of 12 sites. It misses those by nearly a fifth of their range, so the shift isn't given as a value."]}, "run_times": {"this_property": ["r²SCAN single point with electric field gradients (8 atoms, 2,916 k-points): 1.9 min on 4 vCPUs (Intel Xeon).", "r²SCAN single point with electric field gradients on a coarser k-mesh as a check (8 atoms, 1,372 k-points): 78 s on 4 vCPUs (Intel Xeon).", "r²SCAN single point (8 atoms, 784 k-points): 27 s on 4 vCPUs (AMD EPYC).", "Together these used 14 vCPU-minutes."]}}